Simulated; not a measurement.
{"formula": "GaV4S8", "space_group": "F-43m", "property": "band gap", "method": {"name": "HSE06, without phonons or spin–orbit coupling", "program": "dft", "known_error": "In our tests on 44 magnetic insulators of 3d metals, HSE06 missed the measured gap, mostly an edge of absorption, by 0.7 eV on average, and was usually too wide."}, "notes": ["The least direct gap is taken within one spin.", "HSE06 can open a false gap in a magnetic chalcogenide, pnictide or intermetallic compound of V, Cr, Fe, Co or Ni that is really a metal, or make a real gap far too wide: in one of our tests three times the measured one.", "The remaining notes are on the crystal's structure and ground state.", "Without a U, r²SCAN can turn an insulating sulfide or selenide with moments into a metal, as r²SCAN did GaV₄S₈ in our tests, though most such metals had no gap in HSE06 either.", "r²SCAN can give a metal moments that are too large, or that the real one lacks, and can choose the wrong order."], "caution": "The crystal's structure or ground state is in some doubt; see the notes after the results.", "values": {"band_gap_eV": 0.26, "gap_type": "indirect", "valence_top_at": "W", "conduction_bottom_at": "Γ", "least_direct_gap_eV": 0.96, "least_direct_gap_at": "W"}, "measured": ["The measured band gap is 0.26 eV, at 300 K, by extrapolating the optical conductivity's edge, on a single crystal, taken here to be of the form with space group F-43m (Reschke et al., arXiv:1912.11079, 2019).", "A measured gap includes the effects of vibrations and of spin–orbit coupling, which usually narrow it, and an optical one is lower again by the exciton's binding. Where the gap is indirect, a value that isn't said to be direct or indirect may be the lowest direct gap.", "Measured: band gap 0.26 eV (cubic lacunar spinel, single crystal, 300 K, infrared reflectivity).", "Measured: band gap 0.2 eV (single crystal, 300 K, extrapolation of the optical conductivity edge)."], "structure": {"cell": {"a": 9.702}, "sites": [["Ga", "4a", 0, 0, 0], ["V", "16e", 0.3938, 0.3938, 0.3938], ["S", "16e", 0.1357, 0.1357, 0.1357], ["S", "16e", 0.6284, 0.6284, 0.6284]], "relaxed_in": "r²SCAN", "starting_structure": "a measured one from the Crystallography Open Database"}, "ground_state": {"method": "r²SCAN", "program": "dft", "energy_above_hull_meV_per_atom": 0, "band_gap_eV": 0.0, "magnetic_order": "ferromagnetic"}, "notes_on_the_results": {"notes": ["Both edges belong to the minority spin.", "The remaining notes are on the crystal's structure and ground state.", "The V ions lie on a symmetry axis and, by a rough count from the net moment, may have their d level partly filled, and no run started from a Jahn–Teller distortion that alternates from ion to ion. So r²SCAN could have missed a gap that needs such a distortion, or an order of the orbitals or charges."]}, "run_times": {"this_property": ["HSE06 single point with band energies, 2 runs (13 atoms, 4×4×4 k-mesh, spin-polarised): 88 s (bands at 1 k-point) and 2.6 min (bands at 3 k-points) on 16 vCPUs (Intel Xeon).", "PBEsol+U single point, 6 runs (13 atoms, 16 k-points, spin-polarised): 9 to 24 s each on 4 vCPUs (Intel Xeon), summing to 1.9 min.", "PBEsol+U search for the lowest filling of the orbitals (13 atoms, 16 k-points, spin-polarised, light settings): 24 s on 4 vCPUs (AMD EPYC).", "HSE06 single point (13 atoms, 4×4×4 k-mesh, spin-polarised): 63 s on 16 vCPUs (AMD EPYC).", "Together these used 91 vCPU-minutes."]}}